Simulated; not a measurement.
{"material": "amorphous SiO₂/largely crystalline HfO₂ with an oxide layer of 75% Zr and 25% B", "family": "dipole layers between amorphous silica and largely crystalline hafnia", "design": {"dopant": "B", "codopant": "Zr", "share": 75}, "added_cations_1e14_per_cm2": {"B": 1.81, "Zr": 5.44}, "method": "Learned potentials made this structure. NEP89 quenched the two films, and PET-MAD relaxed them, and then, with every mass set to 25 u, melted the middle of the stack at 5000 K, held it at 3200 K for 4.5 ps, cooled it to 1400 K in 9 ps and then to 100 K, and relaxed it. r²SCAN at 500 eV (PAW, Γ point, dipole correction) then relaxed it for up to 12 steps, towards 0.12 eV/Å. Atoms tagged 0 stayed where the potentials put them, and those tagged 2 moved as one body. The undoped stacks' and crystalline oxides' values were calculated beforehand in the DFT code, with the same PAW files. A threshold shift is the vacuum step of a blank, which is the same stack with a layer of HfO₂, less this stack's.", "check_against_measurements": "This method missed its check: for six elements, differences between mean shifts were 0.32 V off, where 0.25 was allowed and predicting no change gives 0.44. That supports a large change's direction, and not its size. The other quantities are unchecked. No measured shift was compared for B. No measured shift was compared for Zr.", "limits": "There is no silicon channel, gate metal or fixed charge, and the layer was put at the interface by hand. The potentials have no explicit long-range electrostatics. PET-MAD's energies favour large dipoles more than r²SCAN's do, so it probably exaggerates differences between layers. The slab's free faces can set its gap. The melt's height is fixed by an assumed volume for each oxide, which the added thickness mostly repeats.", "note": "This is one small glass. Its step scatters from glass to glass by 0.6 to 1.2 V, depending on the layer, so only the mean of many is a prediction. A state's shares are as the DFT code divides it among the atoms, and another division would give other shares.", "zero_of_the_shifts": "The blank only adds HfO₂ to HfO₂, which should shift nothing, yet its vacuum step lies 0.26 ± 0.05 V from that of the stack with no layer, for an unknown cause. So the zero of these shifts is unsure by about that much, and those from the blank were mostly more negative than the measured ones. This layer's mean shift is negative from the blank and positive from the stack with no layer, so the calculation doesn't show which way it moves a threshold.", "threshold_shift_of_all_cells_V": {"mean": -0.106, "standard_error": 0.074, "cells": 128, "mean_from_the_stack_with_no_layer": 0.158}, "r2SCAN": {"vacuum_step_hafnia_less_silica_eV": 0.435, "slab_gap_eV": 3.589, "highest_filled_state_shares": {"O": 0.95, "Si": 0.0, "Hf": 0.05, "Zr": 0.0, "B": 0.0}, "lowest_empty_state_shares": {"O": 0.33, "Si": 0.01, "Hf": 0.1, "Zr": 0.56, "B": 0.0}, "threshold_shift_V": -2.058, "largest_force_left_eV_per_angstrom": 0.4, "dopants": {"B": {"effective_coordination_number": 2.97, "oxygen_bond_angstrom": 1.376, "share_of_its_oxygens_on_Si": 0.17, "share_of_its_oxygens_on_Hf": 0.5}, "Zr": {"effective_coordination_number": 4.59, "oxygen_bond_angstrom": 2.04, "share_of_its_oxygens_on_Si": 0.3, "share_of_its_oxygens_on_Hf": 0.52}}, "Si_O_Si_bridges": 44, "oxygens_on_one_Si": 8, "O_O_bonds": 0}, "structure_from_the_learned_potentials": {"cell_angstrom": [10.5, 10.5, 29.0], "elements": "O Si O Si O O O Si Si Si Si O O O O O O O Si O O O O O O O O Si Si O O O Si Si Si Si O O O O O Si O Si Si O O Si O O O Si Si Si O O Si O O O O O O O O O O Si Si O O Si O O O O Hf O Hf O Hf O O O O O O O Hf O O O O Hf O Hf Hf Hf Hf Hf O O O O O O O O Hf Hf O O O O O O O O Hf Hf O O Hf O Hf O O Hf O Hf O Hf O O Hf O Hf O Hf Hf O Hf O O Zr B O O O O O O Zr O O O Zr Zr O O O B O Zr O Zr O", "tags": "11100011011101111000110011011101001011001111000111100000000100000100000112211211111112122112122122112222121111211122211212222222211211212212112211111111111111111111111", "positions_angstrom": [[5.928, 1.505, 17.954], [4.936, 1.21, 13.666], [6.532, 2.452, 9.849], [8.991, 2.382, 6.343], [5.299, 9.043, 7.242], [9.316, 6.219, 5.257], [9.494, 0.343, 12.262], [9.285, 1.664, 11.308], [4.609, 7.704, 7.825], [1.673, 3.038, 10.873], [6.507, 2.637, 11.468], [1.929, 9.873, 10.176], [9.418, 9.768, 7.604], [0.125, 2.485, 10.958], [7.065, 5.384, 9.705], [3.667, 8.516, 11.714], [4.348, 5.103, 9.605], [3.86, 3.095, 8.13], [1.38, 1.75, 6.702], [6.755, 5.609, 5.25], [2.053, 3.705, 12.288], [4.499, 7.805, 9.396], [10.026, 8.776, 5.256], [5.055, 3.831, 5.991], [5.818, 4.084, 11.644], [8.095, 2.596, 11.916], [8.08, 2.36, 7.697], [5.008, 8.07, 10.901], [10.229, 7.202, 10.809], [1.297, 7.39, 11.193], [10.437, 7.407, 7.455], [9.109, 0.665, 15.214], [5.292, 5.45, 5.923], [2.692, 6.386, 6.274], [2.55, 0.688, 9.411], [8.342, 5.941, 8.883], [6.289, 9.048, 10.87], [9.73, 5.94, 9.854], [0.071, 2.704, 6.615], [8.96, 0.892, 5.638], [1.909, 4.119, 9.685], [2.365, 3.081, 13.763], [7.376, 3.269, 16.473], [2.073, 8.86, 11.475], [9.948, 10.167, 6.106], [8.339, 5.241, 7.442], [8.464, 3.611, 5.424], [7.499, 1.533, 8.948], [8.644, 0.93, 9.969], [1.546, 9.439, 12.893], [5.68, 1.464, 12.206], [4.161, 2.634, 6.608], [5.199, 0.071, 7.757], [8.218, 5.172, 5.823], [0.951, 0.298, 6.104], [2.693, 2.35, 5.936], [10.4, 7.28, 5.824], [2.547, 5.174, 7.367], [3.906, 0.121, 8.735], [10.059, 8.659, 9.96], [8.208, 7.57, 8.724], [5.4, 6.366, 7.29], [3.919, 6.022, 5.24], [6.625, 0.3, 8.465], [1.715, 1.569, 8.265], [2.68, 1.782, 10.609], [4.995, 1.237, 6.631], [9.597, 8.398, 8.454], [3.162, 4.442, 8.695], [3.12, 7.67, 7.168], [1.366, 6.71, 5.422], [5.67, 5.28, 10.553], [1.373, 9.837, 15.435], [1.872, 9.76, 23.756], [1.873, 6.262, 23.76], [5.483, 6.384, 20.199], [4.056, 4.652, 19.644], [1.87, 2.759, 23.756], [6.825, 3.244, 18.524], [0.213, 6.14, 20.145], [4.51, 1.16, 19.433], [3.034, 1.048, 18.085], [5.596, 2.881, 20.104], [4.731, 7.181, 17.911], [8.494, 2.664, 19.428], [4.277, 4.512, 21.747], [2.533, 6.588, 15.496], [9.526, 4.518, 21.746], [3.022, 8.01, 23.332], [10.47, 9.134, 17.633], [2.901, 6.174, 19.935], [9.53, 8.01, 21.747], [1.165, 2.036, 14.101], [3.019, 1.01, 23.329], [6.797, 1.012, 21.943], [1.822, 9.992, 17.455], [0.436, 9.76, 22.227], [5.687, 6.262, 22.231], [3.831, 7.89, 19.629], [10.426, 7.949, 19.376], [9.523, 1.016, 21.744], [1.552, 4.512, 21.942], [9.563, 9.764, 23.695], [9.561, 2.764, 23.696], [7.306, 9.048, 13.371], [9.564, 6.262, 23.702], [0.237, 4.097, 17.816], [8.398, 0.288, 17.956], [8.575, 8.823, 17.196], [9.469, 6.097, 15.915], [6.801, 4.513, 21.941], [3.107, 2.866, 19.815], [0.439, 2.744, 20.028], [5.631, 4.677, 15.522], [4.273, 1.011, 21.746], [7.124, 6.261, 23.759], [4.314, 9.763, 23.704], [0.574, 1.21, 17.886], [9.779, 4.458, 19.488], [8.268, 1.012, 23.328], [4.917, 9.742, 19.913], [4.314, 6.259, 23.7], [8.273, 8.011, 23.331], [1.556, 8.011, 21.94], [3.019, 4.509, 23.33], [7.12, 2.764, 23.758], [6.804, 8.01, 21.942], [5.683, 2.763, 22.23], [7.122, 9.76, 23.757], [9.701, 1.01, 19.358], [6.912, 9.544, 16.109], [5.684, 9.76, 22.231], [8.2, 8.117, 19.08], [2.056, 8.578, 18.957], [0.434, 2.762, 22.227], [5.561, 4.818, 18.16], [8.271, 4.512, 23.33], [1.548, 1.011, 21.94], [1.762, 2.846, 18.324], [0.436, 6.263, 22.231], [7.934, 5.08, 18.978], [6.772, 6.656, 18.687], [4.279, 8.017, 21.749], [4.31, 2.761, 23.699], [4.243, 5.71, 16.514], [1.805, 5.528, 15.003], [9.863, 6.737, 17.714], [5.492, 6.618, 11.459], [2.535, 4.352, 14.789], [3.775, 2.33, 13.791], [0.484, 5.568, 14.789], [3.502, 9.276, 16.58], [6.784, 7.932, 14.935], [3.087, 4.407, 17.664], [6.082, 1.457, 14.76], [9.034, 7.912, 15.292], [3.233, 8.81, 14.773], [8.101, 9.204, 11.69], [7.917, 5.117, 15.075], [0.042, 9.846, 20.151], [9.126, 7.487, 11.949], [6.946, 4.348, 15.647], [7.251, 7.038, 16.786], [0.225, 0.307, 14.142], [4.285, 10.248, 13.878], [7.36, 1.076, 16.179], [4.875, 7.458, 14.932]]}, "structure_after_r2SCAN": {"cell_angstrom": [10.5, 10.5, 29.0], "elements": "O Si O Si O O O Si Si Si Si O O O O O O O Si O O O O O O O O Si Si O O O Si Si Si Si O O O O O Si O Si Si O O Si O O O Si Si Si O O Si O O O O O O O O O O Si Si O O Si O O O O Hf O Hf O Hf O O O O O O O Hf O O O O Hf O Hf Hf Hf Hf Hf O O O O O O O O Hf Hf O O O O O O O O Hf Hf O O Hf O Hf O O Hf O Hf O Hf O O Hf O Hf O Hf Hf O Hf O O Zr B O O O O O O Zr O O O Zr Zr O O O B O Zr O Zr O", "tags": "11100011011101111000110011011101001011001111000111100000000100000100000112211211111112122112122122112222121111211122211212222222211211212212112211111111111111111111111", "positions_angstrom": [[6.428, 2.124, 17.847], [5.05, 1.389, 13.676], [6.56, 2.495, 9.828], [8.991, 2.382, 6.343], [5.299, 9.043, 7.242], [9.316, 6.219, 5.257], [9.613, 0.422, 12.24], [9.342, 1.718, 11.305], [4.609, 7.704, 7.825], [1.7, 3.066, 10.869], [6.57, 2.717, 11.446], [1.933, 9.879, 10.171], [9.418, 9.768, 7.604], [0.142, 2.553, 10.876], [7.053, 5.399, 9.678], [3.699, 8.553, 11.697], [4.352, 5.111, 9.592], [3.86, 3.095, 8.13], [1.38, 1.75, 6.702], [6.755, 5.609, 5.25], [2.105, 3.749, 12.259], [4.512, 7.823, 9.39], [10.026, 8.776, 5.256], [5.055, 3.831, 5.991], [5.862, 4.144, 11.639], [8.161, 2.684, 11.872], [8.08, 2.36, 7.697], [5.039, 8.101, 10.891], [10.227, 7.231, 10.832], [1.304, 7.411, 11.175], [10.437, 7.407, 7.455], [9.345, 0.881, 15.39], [5.292, 5.45, 5.923], [2.692, 6.386, 6.274], [2.554, 0.695, 9.418], [8.342, 5.941, 8.883], [6.332, 9.054, 10.867], [9.719, 5.967, 9.872], [0.071, 2.704, 6.615], [8.96, 0.892, 5.638], [1.906, 4.134, 9.664], [2.353, 3.114, 13.752], [7.932, 3.691, 16.346], [2.1, 8.863, 11.47], [9.948, 10.167, 6.106], [8.339, 5.241, 7.442], [8.464, 3.611, 5.424], [7.501, 1.535, 8.955], [8.631, 0.927, 10.0], [1.606, 9.439, 12.886], [5.739, 1.571, 12.189], [4.161, 2.634, 6.608], [5.199, 0.071, 7.757], [8.218, 5.172, 5.823], [0.951, 0.298, 6.104], [2.693, 2.35, 5.936], [10.4, 7.28, 5.824], [2.547, 5.174, 7.367], [3.906, 0.121, 8.735], [10.071, 8.677, 9.945], [8.208, 7.57, 8.724], [5.4, 6.366, 7.29], [3.919, 6.022, 5.24], [6.625, 0.3, 8.465], [1.715, 1.569, 8.265], [2.694, 1.8, 10.596], [4.995, 1.237, 6.631], [9.597, 8.398, 8.454], [3.162, 4.442, 8.695], [3.12, 7.67, 7.168], [1.366, 6.71, 5.422], [5.668, 5.314, 10.542], [1.749, 10.086, 15.408], [2.56, 10.346, 23.626], [2.561, 6.849, 23.631], [6.207, 6.969, 20.047], [4.752, 5.2, 19.528], [2.558, 3.346, 23.627], [7.529, 3.798, 18.431], [0.812, 6.761, 19.981], [5.098, 1.73, 19.368], [3.644, 1.52, 18.01], [6.282, 3.461, 19.98], [5.434, 7.722, 17.75], [9.19, 3.244, 19.333], [4.965, 5.099, 21.617], [3.16, 6.62, 15.271], [10.215, 5.104, 21.616], [3.711, 8.597, 23.202], [10.941, 10.027, 17.712], [3.606, 6.729, 19.798], [10.218, 8.596, 21.617], [1.194, 1.999, 13.96], [3.708, 1.597, 23.199], [7.486, 1.599, 21.814], [2.396, 10.537, 17.372], [1.125, 10.347, 22.097], [6.376, 6.848, 22.101], [4.476, 8.458, 19.474], [10.943, 8.574, 19.281], [10.212, 1.603, 21.614], [2.24, 5.099, 21.812], [10.251, 10.351, 23.565], [10.249, 3.351, 23.567], [7.47, 9.487, 13.302], [10.253, 6.848, 23.573], [0.98, 4.773, 17.773], [8.816, 0.954, 17.94], [9.168, 9.587, 17.014], [9.983, 6.896, 15.667], [7.49, 5.1, 21.811], [3.775, 3.429, 19.7], [1.126, 3.288, 19.897], [6.316, 5.184, 15.366], [4.961, 1.598, 21.617], [7.812, 6.848, 23.63], [5.002, 10.349, 23.575], [1.196, 1.874, 17.665], [10.456, 5.001, 19.412], [8.957, 1.599, 23.199], [5.532, 10.308, 19.764], [5.002, 6.846, 23.57], [8.961, 8.598, 23.201], [2.245, 8.598, 21.811], [3.708, 5.096, 23.201], [7.809, 3.35, 23.628], [7.492, 8.597, 21.813], [6.372, 3.35, 22.101], [7.811, 10.347, 23.627], [10.357, 1.538, 19.146], [7.172, 10.065, 16.312], [6.373, 10.347, 22.102], [8.806, 8.695, 18.893], [2.656, 9.118, 18.812], [1.122, 3.349, 22.098], [6.263, 5.359, 18.025], [8.959, 5.099, 23.2], [2.236, 1.598, 21.81], [2.406, 3.429, 18.199], [1.124, 6.849, 22.101], [8.664, 5.649, 18.709], [7.438, 7.205, 18.495], [4.967, 8.604, 21.62], [4.999, 3.348, 23.569], [4.923, 6.168, 16.4], [2.172, 5.743, 14.867], [10.568, 7.609, 17.371], [5.483, 6.642, 11.438], [2.418, 4.369, 14.792], [3.81, 2.417, 13.823], [0.967, 6.278, 14.539], [3.925, 9.579, 16.437], [7.029, 8.611, 15.019], [3.797, 4.912, 17.551], [6.206, 1.751, 14.736], [9.589, 8.78, 15.008], [3.46, 8.971, 14.715], [8.181, 9.333, 11.598], [8.658, 5.516, 15.04], [0.743, 10.449, 20.06], [9.126, 7.581, 11.954], [7.621, 4.816, 15.536], [7.977, 7.592, 16.535], [0.299, 0.209, 14.181], [4.53, 10.372, 13.796], [7.553, 1.595, 16.172], [5.275, 7.811, 14.881]]}, "run_times": ["melt and quench of 2 cells with the learned potential PET-MAD, 64 runs (167 atoms): 2,121 to 6,222 s each on 4 vCPUs (AMD EPYC, Intel Xeon).", "r²SCAN relaxation, 128 runs (167 atoms): 126 to 1,137 s each on 16 vCPUs (AMD EPYC, Intel Xeon).", "HSE06 single point, 4 runs (167 atoms): 639 to 1,405 s each on 16 vCPUs (AMD EPYC, Intel Xeon)."]}